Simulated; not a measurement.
{"formula": "Y3Rh4As4", "space_group": "Immm", "property": "relaxed structure and formation energy", "method": {"name": "r²SCAN", "program": "dft", "known_error": "On compounds other than oxides and halides in our tests, it missed measured formation enthalpies by 0.06 eV per atom and volumes by 1.6% on average. Its competing phases and elements may have used any of our builds. Put on one zero, their energies agreed within 0.13 meV per atom in nine of ten, but about one magnetic run in fifty ended in another state."}, "notes": ["A learned potential took the relaxation's first steps, and DFT finished it. No distortion of lower symmetry was looked for, except any that an order of spins or orbitals brings, so the crystal may be unstable against one.", "The hull is built from a list of measured and predicted phases of these elements, in the same method. Most of those were relaxed by a learned potential and then loosely by DFT, which in a few left the potential's cell as it was.", "In our tests the cohesive energies of 22 transition metals missed by 0.4 eV per atom on average, and a compound carries its elements' errors in proportion.", "The states at the Fermi level are averaged over about 0.1 eV.", "A label such as Y1 counts that element's sites, in the structure's order.", "The formation energy is relative to hcp Y (ferromagnetic in r²SCAN, unlike the real metal; the moments lower that metal by about 40 meV per Y atom), fcc Rh and black As (not its usual form).", "Our list of phases has no other structure of this formula, so none was compared."], "values": {"formation_energy_eV_per_atom": -1.148, "energy_above_hull_meV_per_atom": 47, "cohesive_energy_eV_per_atom": 5.29, "band_gap_eV": 0.0, "states_at_fermi_level_per_eV_per_atom": 0.38, "unenhanced_sommerfeld_coefficient_mJ_per_K2_per_mol_of_atoms": 0.89, "density_g_per_cm3": 8.26, "volume_Å3_per_atom": 17.87, "magnetic_order": "none", "dimensions_of_bonding": 3, "is_polar": false, "nearest_neighbours_Å": {"Rh–As": 2.51, "Y–As": 2.9}, "neighbours": {"Y1": "6 As (4 at 2.90 and 2 at 2.96 Å) [YAs₆ octahedron]", "Y2": "6 As (2 at 2.96 and 4 at 3.03 Å), 6 Rh (4 at 3.02 and 2 at 3.04 Å) and 1 Y at 3.40 Å [distorted YAs₆ trigonal prism; 2 more As at 3.77 Å]", "Rh": "4 As (1 at 2.51, 1 at 2.54 and 2 at 2.55 Å), 3 Rh (1 at 2.88 and 2 at 2.90 Å) and 3 Y (2 at 3.02 and 1 at 3.04 Å) [RhAs₄ tetrahedron]", "As1": "2 Rh at 2.51 Å (151° apart), 6 Y (2 at 2.90 and 4 at 3.03 Å) and 1 As at 2.95 Å", "As2": "6 Rh (2 at 2.54 and 4 at 2.55 Å) and 3 Y at 2.96 Å"}, "lowest_mixture_of_other_formulas": [{"formula": "Y6Rh20As13", "space_group": "P-3", "share_of_atoms": 0.367, "formation_energy_eV_per_atom": -0.912, "structure_is_by_analogy": true}, {"formula": "Y3Rh7As4", "space_group": "C2/m", "share_of_atoms": 0.351, "formation_energy_eV_per_atom": -0.99, "structure_is_from": "Alexandria"}, {"formula": "YAs", "space_group": "Fm-3m", "share_of_atoms": 0.282, "formation_energy_eV_per_atom": -1.816, "structure_is_from": "the Materials Project"}], "energy_above_that_mixture_meV_per_atom": 47}, "structure": {"cell": {"a": 4.068, "b": 7.096, "c": 13.618}, "sites": [["Y", "2a", 0, 0, 0], ["Y", "4j", 0.5, 0, 0.3752], ["Rh", "8l", 0, 0.2972, 0.3219], ["As", "4h", 0, 0.2079, 0.5], ["As", "4i", 0, 0, 0.2175]], "relaxed_in": "r²SCAN", "before_relaxation": {"source": "a calculated one from the Alexandria database", "space_group": "Immm", "cell": {"a": 4.091, "b": 7.144, "c": 13.704}, "sites": [["Y", "2a", 0, 0, 0], ["Y", "4j", 0.5, 0, 0.3754], ["Rh", "8l", 0, 0.2971, 0.3227], ["As", "4h", 0, 0.206, 0.5], ["As", "4i", 0, 0, 0.2172]]}}, "notes_on_the_results": {"notes": ["Through its 6 As, Y1 shares edges with 6 Y and 8 Rh, and corners with 12 Y (Y–As–Y 137 to 145°) and 4 Rh. Through its 6 As, Y2 shares faces with 3 Y, edges with 4 Y and 6 Rh, and corners with 6 Y (Y–As–Y 137 to 145°) and 8 Rh. Through its 4 As, Rh shares edges with 5 Y and 3 Rh, and corners with 5 Y and 10 Rh (Rh–As–Rh 106 to 156°).", "No lower state came from starting with parallel spins."]}, "run_times": {"relaxation_and_ground_state": ["The learned potential PET-MAD, first guess at the structure, which DFT may not use (11 atoms): 10 s on 4 vCPUs (AMD EPYC).", "r²SCAN single point, 5 runs (11 atoms): from 12 s (192 k-points, light settings) to 25 s (480 k-points) on 4 vCPUs (AMD EPYC), summing to 94 s.", "r²SCAN relaxation (11 atoms, 192 k-points, 5 steps): 12 s on 16 vCPUs (AMD EPYC).", "r²SCAN single point with band energies (11 atoms, 240 k-points, bands at 193 k-points): 12 s on 16 vCPUs (AMD EPYC).", "Together these used 13 vCPU-minutes."]}}